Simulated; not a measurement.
{"formula": "Cu3Au", "space_group": "Pmmn", "property": "plasma frequency and Fermi velocity", "method": {"name": "r²SCAN", "program": "The DFT code and BoltzTraP2 26.3.1", "known_error": "In our tests on 28 metals, its plasma frequencies missed the measured ones by 13% in the median and were mostly too high, most of all in the magnets Fe and FeSn, at 1.7 and 2.6 times the measured."}, "notes": ["BoltzTraP2 interpolated the bands from 5850 irreducible k-points. The sums over the Fermi surface are at 300 K, without spin–orbit coupling. The plasma frequency is Drude's, unscreened. All electrons are taken to have one mean free path λ, which isn't calculated. Correlations that make electrons heavier are left out."], "structure": {"origin_choice": 2, "cell": {"a": 4.329, "b": 5.256, "c": 4.582}, "sites": [["Cu", "2a", 0.25, 0.25, 0.1798], ["Cu", "4e", 0.25, 0.0011, 0.6608], ["Au", "2b", 0.25, 0.75, 0.1624]], "relaxed_in": "r²SCAN", "starting_structure": "a calculated one from the Open Quantum Materials Database"}, "values": {"plasma_frequency_eV": 7.81, "rms_fermi_velocity_1e5_m_per_s": 10.1, "resistivity_times_mean_free_path_1e-16_ohm_m2": 8.48, "lowest_plasma_frequency_eV": 7.12, "highest_plasma_frequency_eV": 8.27, "resistivity_times_mean_free_path_along_best_axis_1e-16_ohm_m2": 7.96, "resistivity_times_mean_free_path_along_worst_axis_1e-16_ohm_m2": 9.68}, "ground_state": {"method": "r²SCAN", "program": "dft", "energy_above_hull_meV_per_atom": 12, "magnetic_order": "none"}, "notes_on_the_results": {"notes": ["The plasma frequency is 8.27 eV along a, 8.00 along c and 7.12 along b, with a root mean square of 7.81. On their own k-mesh, these sums have 0.30 states per eV and atom at the Fermi level.", "The resistivity times λ is 7.96 × 10⁻¹⁶ Ω m² along a, 8.00 along c and 9.68 along b, with a harmonic mean of 8.48.", "The remaining notes are on the crystal's structure and ground state.", "The crystal lies 12 meV per atom above another structure of this formula, a measured one (COD 9013496) in space group Pm-3m."]}, "run_times": {"this_property": ["r²SCAN single point with band energies (8 atoms, 420 k-points, bands at 135 k-points): 29 s on 4 vCPUs (Intel Xeon).", "r²SCAN single point with band energies, 15 runs (8 atoms, 420 k-points): from 9 s to 21 s (both of those: bands at 975 k-points) on 16 vCPUs, summing to 3.1 min.", "BoltzTraP2, band interpolation and Boltzmann transport, 4 runs (8 atoms, 6 bands): from 13 s (135 irreducible k-points) to 38 s (2,190 irreducible k-points) on 4 vCPUs (AMD EPYC), summing to 85 s.", "BoltzTraP2, band interpolation and Boltzmann transport (8 atoms, 6 bands, 5,850 irreducible k-points): 2.6 min on 32 vCPUs (AMD EPYC).", "Together these used 2.4 vCPU-hours."]}}